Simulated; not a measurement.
{"formula": "SrCu2GeSe4", "space_group": "Ama2", "property": "point defect", "of": {"defect": "Tb on Sr's site"}, "method": {"name": "r²SCAN supercell at one k-point, searched from several starting structures in PBEsol, corrected for its size, and set against HSE06's band edges, with the 4f electrons of Tb held in the core, as many as Tb³⁺ has", "program": "VASP 6.6.1, with our DFT code for the band edges and the permittivity, and pydefect 0.10.1 for the correction", "known_error": "This sort of defect wasn't checked systematically, but donors' levels deeper than 0.1 eV were 0.4 eV from measured ones on average, and anion vacancies' 0.6 eV; any level at which the 4f shell of Tb gains or loses an electron is missing, and so is any charge that needs one; formation energies were 0.5 eV off for Schottky and Frenkel pairs, nearly all in halides, and a like calculation of neutral oxygen vacancies was 0.8 eV off."}, "notes": ["Charges from +1 to −1 were calculated, in a supercell of 48 atoms whose images lie 10.8 Å apart. There, at one mean-value k-point, away from Γ, VASP relaxed eleven defect structures with PBEsol, and then, with r²SCAN, the best at each charge that the defect held. A relaxation stops, often at its first step in the second functional, once it is predicted to gain under 4 meV more in the first or 8 meV in the second, and that gain is counted. One that runs out of steps may have up to 50 meV left. The size correction (after Kumagai and Oba) uses a static permittivity of 11.5 to 12.7 by axis.", "This Tb has its usual valence at a charge of +1, so at −1 the last electrons may be trapped on the host's atoms beside it. Only the nearest neighbours are listed, so longer bonds may be left out.", "The remaining notes are on the crystal's structure and ground state.", "r²SCAN puts Cu's and Ag's filled d levels too high, so such a compound's gap is typically 0.6 to 1.1 eV too narrow, and can close."], "structure": {"cell": {"a": 10.763, "b": 10.816, "c": 6.57}, "sites": [["Sr", "4a", 0, 0, 0], ["Cu", "8c", 0.1301, 0.2189, 0.4054], ["Ge", "4b", 0.25, 0.3536, 0.903], ["Se", "4b", 0.25, 0.0522, 0.2451], ["Se", "4b", 0.25, 0.3934, 0.2587], ["Se", "8c", 0.0765, 0.2471, 0.7589]], "relaxed_in": "r²SCAN", "starting_structure": "a calculated one from the Materials Project"}, "values": {"host_band_gap_eV": 1.7, "stable_charges": [1, -1], "transition_levels": [{"charges": "+1/-1", "above_valence_band_eV": 1.48, "below_conduction_band_eV": 0.22}], "formation_energy_with_fermi_level_at_valence_band_top_eV": {"+1": 0.46, "-1": 3.43}, "formation_energy_with_fermi_level_in_mid_gap_eV": 1.31, "growth_for_these_energies": {"favours_the_defect": "most", "chemical_potentials_from_elements_at_0_K_eV": {"Tb": -4.87, "Sr": -4.2}, "in_equilibrium_with": ["the phases into which the crystal would decompose, in its place", "elemental Ge", "solid SrSe from the Materials Project", "solid Cu₅Ge₂Se₇ (structure by analogy)", "solid Sr₂Ge₂Se₅ from the Materials Project", "solid SrTbCuSe₃ (structure by analogy)"]}}, "ground_state": {"method": "r²SCAN", "program": "our DFT code", "energy_above_hull_meV_per_atom": 12, "magnetic_order": "none"}, "notes_on_the_results": {"notes": ["Aligned by the mean electrostatic potential, HSE06's valence-band top lies 0.62 eV below r²SCAN's, and its conduction-band bottom 0.15 eV above r²SCAN's, whose gap is 0.92 eV with the supercell's settings. Unless it is said below, a deep level stays put while those edges move, so its depth changes by that edge's shift.", "The level (+1/−1) takes more than one electron at once (negative U), and there the charge 0 lies 0.17 eV higher by a hydrogen-like estimate.", "At a charge of +1, it has 8 Se at 3.01 to 3.33 Å and 4 Cu at 3.40 to 3.79 Å, where Sr had 8 Se at 3.19 to 3.33 Å and 4 Cu at 3.40 to 3.83 Å. At a charge of −1, it has 7 Se at 2.78 to 3.27 Å and 4 Cu at 3.30 to 3.82 Å, where Sr had 8 Se at 3.19 to 3.33 Å and 4 Cu at 3.40 to 3.83 Å (of which 1 Se is now 3.78 Å away), and lies 0.5 Å off the site, and one Ge atom has moved 0.8 Å away from the defect's site.", "These energies put the crystal 12 meV per atom above its competing phases of other formulas, which is within the functional's error, so it is taken as level with them, which narrows the chemical potentials' range or fixes them.", "The 4f electrons of Tb are held in the core, so any band edge, level or trapping that they would bring is left out. At a charge of −1 the extra electrons spread widely from each of the search's usual starting structures that settled in PBEsol, whose conduction band lies too low. So four distorted starting structures were relaxed again at a k-point where that band lies 0.31 eV higher. The lowest structure that kept those electrons localised was relaxed in r²SCAN at the usual k-point, and kept them there too."]}, "run_times": {"this_property": ["Our DFT code, r²SCAN single point (16 atoms, 32 k-points): 11 s on 4 vCPUs (Intel Xeon 6975P-C).", "Our DFT code, HSE06 single point with band energies (16 atoms, 63 k-points, bands at 3 k-points): 6.8 min on 16 vCPUs (Intel Xeon).", "Our DFT code, r²SCAN single point with band energies (16 atoms, 63 k-points, bands at 4 k-points): 29 s on 4 vCPUs (Intel Xeon).", "Our DFT code, r²SCAN DFPT Γ-point phonons, permittivity and Born charges with their ground state (16 atoms, 75 k-points, 320-point k-mesh for the density and further k-points of its own for the field's response): 8.2 min on 16 vCPUs (AMD EPYC).", "pydefect, finite-size charge corrections, 11 runs: 2 to 5 s each on 4 vCPUs (Intel Xeon), summing to 27 s.", "Its runs, timed or not, include those on the perfect crystal, and any on an element, but not those behind its hull of competing phases."]}}